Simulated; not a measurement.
{"formula": "Mg3ZnO4", "space_group": "Cm", "property": "surface energy and band edges", "of": {"face": "(0 1 0)", "termination": "Mg3ZnO4, with Mg3ZnO4 at 1.64 Å beneath it as cut"}, "method": {"name": "r²SCAN on a slab, with HSE06 for the band edges that are marked so", "program": "dft", "known_error": "In our tests on ten faces, ionisation energies were on average 0.4 eV off in HSE06 and 0.8 in r²SCAN, and up to 1.1 and 1.7 too low (MgO), and seven faces' affinities 0.3 and 0.4 eV off on average, and up to 0.9 and 1.2; the surface energy is untested."}, "notes": ["The band edges are the crystal's own, and leave out the face's states in the gap.", "The cut breaks 10.4 Mg–O (1.96 to 1.97 Å) and 3.5 Zn–O (1.99 Å) bonds per nm², for the two new faces together.", "The slab is bare and stoichiometric. A learned potential (PET-OMat) chose its cut and starting positions, from which r²SCAN relaxed it, with its middle held. A reconstruction may have been missed.", "The remaining notes are on the crystal's structure and ground state.", "The gap in r²SCAN is typically 20 to 30% too narrow, by our tests."], "caution": "The crystal's structure or ground state is in some doubt; see the notes after the results.", "structure": {"cell": {"a": 11.656, "b": 3.274, "c": 5.655, "beta": 119}, "sites": [["Mg", "2a", 0, 0, 0], ["Mg", "2a", 0.2488, 0, 0.915], ["Mg", "2a", 0.498, 0, 0.5028], ["Zn", "2a", 0.7461, 0, 0.4172], ["O", "2a", 0.0554, 0, 0.723], ["O", "2a", 0.3032, 0, 0.3046], ["O", "2a", 0.5503, 0, 0.2197], ["O", "2a", 0.8053, 0, 0.8086]], "relaxed_in": "r²SCAN", "starting_structure": "an ordered model of a disordered alloy, made by putting other elements into a structure from the Materials Project or the Crystallography Open Database and relaxing it with the learned potential PET-OMat", "slab": {"atoms": 88, "thickness_A": 18.0, "surface_cell": {"a": 5.65, "b": 10.2, "gamma": 90.0}}}, "values": {"surface_energy_J_per_m2": 1.45, "ionisation_energy_eV": 5.86, "electron_affinity_eV": 2.65, "ionisation_energy_hse06_eV": 6.66, "electron_affinity_hse06_eV": 2.33, "gap_at_face_eV": 3.09, "filled_surface_states_above_valence_top_eV": 0.12, "tensile_surface_stress_averaged_over_directions_N_per_m": -0.3, "outer_atoms_move_out_from_slab_middle_A": {"Mg": -0.12, "Zn": -0.28, "O": -0.02}}, "ground_state": {"method": "r²SCAN", "program": "dft", "energy_above_hull_meV_per_atom": 82, "magnetic_order": "none"}, "notes_on_the_results": {"notes": ["The remaining notes are on the crystal's structure and ground state.", "Another structure of this formula, one from the Materials Project in space group Pm-3m, lies 60 meV per atom below the crystal."]}, "run_times": {"this_property": ["The learned potential PET-OMat, first guess at the structure, which DFT may not use (8 atoms): 8 s on 4 vCPUs (Intel Xeon).", "The learned potential PET-OMat, screening and relaxations of candidate slabs, 5 runs (at most 128 atoms): from 26 s (1 face) to 4.2 min (14 faces) on 16 vCPUs (AMD EPYC), summing to 7.1 min.", "r²SCAN single point, 16 runs: from 14 s (32 atoms, 16 k-points, cell with vacuum) to 2.4 min (40 atoms, 153 k-points, cell with vacuum) on 16 vCPUs (AMD EPYC), summing to 9.2 min.", "r²SCAN single point, 8 runs: from 8 s (8 atoms, 144 k-points) to 34 s (32 atoms, 14 k-points, cell with vacuum) on 4 vCPUs (AMD EPYC), summing to 1.9 min.", "r²SCAN relaxation in a fixed cell, 6 runs (cell with vacuum): from 13 s (32 atoms, 10 k-points, 4 steps) to 45 s (48 atoms, 9 k-points, 5 steps) on 16 vCPUs, summing to 2.8 min.", "r²SCAN single point with band energies, 3 runs (cell with vacuum): from 32 s (48 atoms, 14 k-points, bands at 23 k-points) to 90 s (88 atoms, 8 k-points, bands at 22 k-points) on 16 vCPUs (AMD EPYC), summing to 2.8 min.", "r²SCAN single point with band energies, 2 runs (8 atoms, bands at 1 k-point): 6 s (48 k-points) and 6 s (80 k-points) on 4 vCPUs (AMD EPYC).", "HSE06 single point (8 atoms, 48 k-points): 7 s on 16 vCPUs (AMD EPYC).", "HSE06 single point, 3 runs (cell with vacuum): from 3.0 min (32 atoms, 4 k-points) to 7.5 min (56 atoms, 6 k-points) on 16 vCPUs (AMD EPYC), summing to 14 min.", "Together these used 9.7 vCPU-hours.", "These runs were for 6 cuts of its faces together."]}}